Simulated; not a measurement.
{"formula": "V5P3", "space_group": "P6_3/mcm", "property": "a calculation that gave no result", "of": {"calculation": "harmonic phonons", "settings": {"functional": "r2SCAN", "listed": true, "wide": true}}, "method": {"name": "harmonic phonons, for the crystal as relaxed in r²SCAN", "program": "dft"}, "caution": "Some of these results are doubtful; see the notes after them.", "structure": {"cell": {"a": 6.923, "c": 4.787}, "sites": [["V", "4d", "1/3", "2/3", 0], ["V", "6g", 0.2552, 0, 0.25], ["P", "6g", 0.6139, 0, 0.25]], "relaxed_in": "r²SCAN", "starting_structure": "a calculated one from the Materials Project"}, "ground_state": {"method": "r²SCAN", "program": "dft", "energy_above_hull_meV_per_atom": 63, "magnetic_order": "ferrimagnetic", "kind_of_order_is_decided_in_this_method": false}, "notes_on_the_results": {"notes": ["The spectrum isn't settled, since shifts of the atoms by about 0.003 Å changed the energy or the moments by more than harmonic forces allow.", "The remaining notes are on the crystal's structure and ground state.", "The magnetic order is undecided, since the lowest states are too close to rank with confidence. DFT often gives a metal weak moments that the real one lacks, so this one's may not be real."]}, "run_times": {"this_calculation": ["r²SCAN single point, 46 runs (spin-polarised): from 95 s (16 atoms, 512 k-points) to 38 min (32 atoms, 256 k-points) on 16 vCPUs, summing to 8.0 h."]}}